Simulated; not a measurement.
{"property": "binding energies and charge levels of a defect pair", "host": "monoclinic ZrO₂", "formula": "ZrO2", "space_group": "P2_1/c", "defect": "Al on a site of Zr next to Sc on a site of Zr", "symbol": "Al_Zr–Sc_Zr", "method": "The defects' values and the gaps are calculated by DFT, and not measured. The main ones are the hybrid HSE06's, with PBE0's and r²SCAN's beside them where those were obtained. The program is the DFT code, a plane-wave PAW code, at 420 eV, with one mean-value k-point in each supercell. In every functional the cell is held at r²SCAN's lattice, and the host's sites and the distances between them are r²SCAN's. At each charge r²SCAN relaxed many starts in the small cell (sites, bonds made or broken, spins and random moves), and the best of those in the main cell. HSE06 then relaxed the best few at the charges that might be stable, with further starts where a carrier might settle on one atom. PBE0, whose gap is wider, relaxed HSE06's lowest states again. Charged cells have Kumagai and Oba's correction (Phys. Rev. B 89, 195205), by our own code, with the static permittivity. Band edges are the perfect crystal's in the same functional, a hybrid's from a coarse mesh plus r²SCAN's change to a fine one, and they aren't shifted to the measured gap. As a check of the size, r²SCAN's lowest structures were relaxed again in the large cell. There is no spin–orbit coupling, dispersion term or vibrational energy. Each run's spin is collinear and fixed. Open shells with no net spin were tried only on dangling bonds in a covalent crystal, or where some moments had turned over by themselves. Holes on separate anions were mostly tried only with parallel spins, so their net spin is undecided.", "known_error": "Against 60 measured levels of pairs, most of them in Si and none a deep one in an oxide, this method's HSE06 missed by 0.09 eV on average and by at most 0.42, so close levels or spins may be in the wrong order, and 14 of the 60 came out metastable or at or beyond a band's edge. Against 18 measured binding energies HSE06 missed by 0.21 eV on average and by at most 0.74, nearly always binding too strongly. Other functionals' values weren't checked against measurements. Levels in wide-gap oxides and nitrides are probably less sure, since they move with the share of exact exchange. The large cell moved about 95% of r²SCAN's levels and bindings by 0.09 eV or less, though it tends to move a layered host's further. Searching 61 defects again, with three times the random moves, found a lower state in HSE06 for 5 of them, by 0.2 to 0.5 eV, and at 7 of 183 stable charges.", "definitions": "The two parts are nearest neighbours of their kinds of site, and an interstitial lies beside its partner or on an atom beside it. A binding energy is the separate parts' energy less the pair's, so it's positive where they attract. At a fixed charge the parts share it in the cheapest way that their counted states allow, which may leave a hole (h⁺) or an electron (e⁻) to the crystal. At a given Fermi level each has its own stable charge, and electrons come and go at that level. A neutral defect is the lowest of its neutral state and its charged ones with their carriers given to the crystal, at the band's edge or self-trapped. Each charge has the lowest sites, shape and spin that were found for it, so a level may join states on unlike sites. Levels are thermodynamic. Stable charges, structures and unlabelled values are HSE06's. A level at or just beyond an edge is of a localised state, and may lie inside the real gap, above all where HSE06's is too narrow. Another functional's values are for the same charges, from its own valence band, and may lie outside its own gap. They're left out where no such state was obtained in it, or its lowest isn't counted. A state isn't counted if a carrier has over 30% of its weight spread on the far half of the atoms, so shallow, hydrogen-like levels are missing, and such a donor or acceptor shows as charged across the gap. Nor is one in which the host breaks down at an extreme charge, by joining its anions with more holes than the parts bring or by further atoms leaving their sites, though most that have a milder charge's shape do count, as do most pairs with v_O at +2. Such states weren't searched in full. A state's energy is its cell's less the perfect cell's, with its electrons exchanged at the valence band's top and no reservoir for its atoms. Its nearest atoms are in Å from its middle. An atom's moment is the spin in its share of the cell, which can be a neighbour's dangling bond's. A small v is a vacancy.", "notes_with_values_in_HSE06_unless_they_name_another_method": ["Some of these results are doubtful; see the notes after them."], "band_gap_eV": {"HSE06": 5.21, "PBE0": 5.97, "r2SCAN": 4.16}, "binding_energies": {"at_fixed_charge": [{"reaction": "Al_Zr(0) + Sc_Zr(0) → Al_Zr–Sc_Zr(0)", "doubt": "Undecided, since in HSE06 it would move by -0.7 eV with the rearranged states that aren't counted.", "binding_eV": {"HSE06": 1.13, "PBE0": 1.12, "r2SCAN": 0.65, "r2SCAN_in_the_large_cell": 0.67}}, {"reaction": "Al_Zr(-1) + Sc_Zr(-1) → Al_Zr–Sc_Zr(-2)", "binding_eV": {"HSE06": -0.08, "PBE0": -0.08, "r2SCAN": -0.09, "r2SCAN_in_the_large_cell": -0.11}}], "by_fermi_level_in_HSE06": [{"fermi_level": "the host's own trapped hole's", "reaction": "Al_Zr(+1) + Sc_Zr(+1) + 2 e⁻ → Al_Zr–Sc_Zr(0)", "doubt": "Undecided, since in HSE06 it would move by -2.1 eV with the rearranged states that aren't counted.", "binding_eV": {"HSE06": 0.59}}, {"fermi_level": "mid-gap", "reaction": "Al_Zr(-1) + Sc_Zr(-1) → Al_Zr–Sc_Zr(-2)", "binding_eV": {"HSE06": -0.08}}, {"fermi_level": "the conduction band's bottom", "reaction": "Al_Zr(-1) + Sc_Zr(-1) → Al_Zr–Sc_Zr(-2)", "binding_eV": {"HSE06": -0.08}}], "between_neutral_defects_in_HSE06": {"binding_eV": {"HSE06": 1.13}, "with_their_carriers_in_the_crystal": []}, "further_apart_in_r2SCAN": {"charge": -2, "about": "Some pairings beyond nearest neighbours, on the nearest pair's kinds of site, each relaxed once at its spin, with no search. A negative energy means that it's bound more strongly.", "pairings": [{"sites_apart_Å": 4.56, "energy_above_the_nearest_pair_eV": {"r2SCAN": 0.03}}]}}, "stable_charges_in_HSE06": [0, -2], "charge_transition_levels": [{"transition": "(0/-2)", "above_valence_band_eV": {"HSE06": 1.35, "PBE0": 1.73, "r2SCAN": 0.54, "r2SCAN_in_the_large_cell": 0.55}, "below_conduction_band_in_HSE06_eV": 3.86}], "levels_of_metastable_charges_between": [{"transition": "(0/-1)", "above_valence_band_eV": {"HSE06": 1.48, "r2SCAN": 0.54}, "below_conduction_band_in_HSE06_eV": 3.73}, {"transition": "(-1/-2)", "above_valence_band_eV": {"HSE06": 1.22, "r2SCAN": 0.54}, "below_conduction_band_in_HSE06_eV": 3.99}], "parts_alone": {"Al_Zr": {"stable_charges_in_HSE06": [1, 0, -1], "charge_transition_levels": [{"transition": "(+1/0)", "above_valence_band_eV": {"HSE06": 0.54, "PBE0": 0.92, "r2SCAN": 0.0, "r2SCAN_in_the_large_cell": -0.01}, "below_conduction_band_in_HSE06_eV": 4.67}, {"transition": "(0/-1)", "above_valence_band_eV": {"HSE06": 0.91, "PBE0": 1.3, "r2SCAN": 0.26, "r2SCAN_in_the_large_cell": 0.25}, "below_conduction_band_in_HSE06_eV": 4.3}]}, "Sc_Zr": {"stable_charges_in_HSE06": [1, 0, -1], "charge_transition_levels": [{"transition": "(+1/0)", "above_valence_band_eV": {"HSE06": 0.34, "PBE0": 0.73}, "below_conduction_band_in_HSE06_eV": 4.87}, {"transition": "(0/-1)", "above_valence_band_eV": {"HSE06": 0.58, "PBE0": 0.97, "r2SCAN": 0.08, "r2SCAN_in_the_large_cell": 0.07}, "below_conduction_band_in_HSE06_eV": 4.62}]}}, "states": [{"method": "HSE06", "charge": 0, "stable_for_fermi_levels_eV": [0.0, 1.35], "net_spin_μB": 0, "structure": "One O lies between the sites, with 1 O at 1.46 Å, 1 Al at 1.91 Å and 1 Zr at 2.27 Å. One Al lies 0.44 Å from a 7-fold site of Zr, with 5 O at 1.82 to 2.00 Å. One Sc lies on a 7-fold site of Zr, with 6 O at 1.96 to 2.28 Å. A 4-fold site of O is empty, 1.19 Å from the O, 2.57 Å from the Al and 2.43 Å from the Sc.", "energy_eV": {"HSE06": 5705.667}, "of_which_Kumagai_Oba_correction_eV": 0, "nearest_atoms": ["O 0.60 -0.88 -0.02", "Al -0.41 -1.39 -1.56", "Sc -0.70 1.96 1.44", "O 1.11 -2.16 0.45", "O -0.97 -1.90 -3.22", "O -1.25 -2.71 -0.59", "O -1.78 -0.15 -1.58", "O -1.81 3.42 2.13", "O 1.25 -2.30 -2.20", "O -2.29 0.73 1.05", "O -1.35 2.53 -0.53", "O 0.97 2.86 0.37", "O 0.14 0.40 2.73", "Zr 2.16 1.47 -0.91", "Zr 1.73 -0.73 1.95", "O 0.55 2.97 3.06", "O 2.73 0.77 1.00", "O 0.97 0.44 -2.46", "Zr -2.64 -0.73 -3.48"], "next_state_found": {"method": "HSE06", "higher_by_eV": {"HSE06": 0.07}, "net_spin_μB": 0, "structure": "One O lies between the sites, with 1 O at 1.44 Å, 1 Al at 1.85 Å and 1 Zr at 2.16 Å. One Al lies 0.52 Å from a 7-fold site of Zr, with 5 O at 1.85 to 1.89 Å. One Sc lies on a 7-fold site of Zr, with 7 O at 2.07 to 2.46 Å. A 3-fold site of O is empty, 1.27 Å from the O, 2.48 Å from the Al and 3.64 Å from the Sc."}}, {"method": "HSE06", "charge": -1, "stable_for_fermi_levels_eV": null, "net_spin_μB": 1, "structure": "One Al lies 0.39 Å from a 7-fold site of Zr, with 6 O at 1.86 to 2.05 Å. One Sc lies on a 7-fold site of Zr, with 7 O at 2.05 to 2.37 Å. Those two atoms are 4.15 Å apart. Its largest moments, in μB, are 0.90 on O.", "energy_eV": {"HSE06": 5707.147}, "of_which_Kumagai_Oba_correction_eV": 0.272}, {"method": "HSE06", "charge": -2, "stable_for_fermi_levels_eV": [1.35, 5.21], "net_spin_μB": 0, "structure": "One Al lies on a 7-fold site of Zr, with 6 O at 1.87 to 2.20 Å. One Sc lies on a 7-fold site of Zr, with 7 O at 2.05 to 2.60 Å. Those two atoms are 4.11 Å apart.", "energy_eV": {"HSE06": 5708.366}, "of_which_Kumagai_Oba_correction_eV": 0.696, "nearest_atoms": ["Al 0.18 -1.49 -1.40", "Sc -0.18 1.49 1.40", "O -1.36 -0.44 -1.56", "O -0.47 -2.19 -3.10", "O -0.77 -2.95 -0.51", "O 1.01 -0.37 0.02", "O 1.75 -2.59 -2.09", "O -1.32 3.01 2.17", "O -1.87 0.37 1.09", "O -0.91 2.19 -0.49", "O 0.57 0.00 2.79", "O 1.44 2.56 0.42", "O 1.37 0.01 -2.49", "O 1.04 2.59 3.09", "O 1.62 -2.83 0.65"], "next_state_found": {"method": "HSE06", "higher_by_eV": {"HSE06": 0.04}, "net_spin_μB": 0, "structure": "One Al lies on a 7-fold site of Zr, with 6 O at 1.87 to 2.20 Å. One Sc lies on a 7-fold site of Zr, with 7 O at 2.06 to 2.46 Å. Those two atoms are 3.73 Å apart."}}], "search": {"charges_tried": [-4, -3, -2, -1, 0, 1, 2], "r2SCAN_relaxations_in_the_small_cell": 488, "r2SCAN_relaxations_in_the_main_cell": 52, "HSE06_relaxations": 42}, "host_crystal": {"lattice": "relaxed in r²SCAN", "primitive_cell_Å": ["5.1540 0.0000 -0.0098", "0.0000 5.2256 0.0000", "-0.8618 0.0000 5.2606"], "atoms_Å": ["Zr 0.9036 0.2201 1.5249", "Zr 3.3885 5.0055 3.7259", "Zr 3.8195 2.8328 1.0956", "Zr 0.4727 2.3927 4.1552", "O -0.1904 3.8812 2.7459", "O 4.4826 1.3444 2.5049", "O 4.0516 1.2684 5.1352", "O 0.2405 3.9572 0.1156", "O 1.6574 0.8734 3.4432", "O 2.6348 4.3522 1.8076", "O 2.2039 3.4861 4.4379", "O 2.0883 1.7394 0.8129"], "static_permittivity_in_r2SCAN_xx_yy_zz": [22.5, 21.0, 16.8], "supercells": {"small": {"atoms": 72, "nearest_image_Å": 9.6}, "main": {"atoms": 144, "nearest_image_Å": 12.5, "matrix": [[-1, -2, -1], [1, -2, 1], [-2, 1, 1]], "k_point": [0.23, -0.23, 0.208]}, "large": {"atoms": 288, "nearest_image_Å": 16}}}, "notes_on_the_results": {"notes_with_values_in_HSE06_unless_they_name_another_method": ["Al_Zr–Sc_Zr(0) has more of the host's atoms off their sites than at -2, so its further carriers may be held by the rearranged host as much as by the defect.", "Al_Zr–Sc_Zr(+1) has a state in which atoms of the host have joined or left their sites to take the further holes, which isn't counted. It would lie under the less positive charges for a Fermi level below 0.99 eV.", "Al_Zr(+1) has a state in which atoms of the host have joined or left their sites to take the further holes, which isn't counted. It would lie under the less positive charges for a Fermi level below 1.12 eV. The state that is given lies 0.79 eV above it.", "Al_Zr(+2) has a state in which atoms of the host have joined or left their sites to take the further holes, which isn't counted. It would lie under the less positive charges for a Fermi level below 1.07 eV.", "Sc_Zr(+1) has a state in which atoms of the host have joined or left their sites to take the further holes, which isn't counted. It would lie under the less positive charges for a Fermi level below 1.00 eV. The state that is given lies 1.08 eV above it.", "Sc_Zr(+2) has a state in which atoms of the host have joined or left their sites to take the further holes, which isn't counted. It would lie under the less positive charges for a Fermi level below 0.79 eV.", "In HSE06 the host traps a hole by itself, 0.17 eV from the band's edge, so a further one that a defect holds no more than 0.05 eV deeper isn't counted."]}, "run_times": ["search of many r²SCAN relaxations, four at a time, in the small cell, 9 runs (72 atoms): 722 to 4,405 s each on 16 vCPUs (AMD EPYC, Intel Xeon).", "r²SCAN relaxation, in the main cell, 54 runs: 38 to 324 s each on 8 vCPUs (AMD EPYC).", "HSE06 band edges, in the primitive cell (12 atoms): 15 s on 32 vCPUs (AMD EPYC).", "r²SCAN band edges, in the primitive cell, 2 runs (12 atoms): 4 to 33 s each on 32 vCPUs (AMD EPYC).", "HSE06 relaxation, in the main cell, 43 runs: 6 to 30 s each on one H100.", "r²SCAN relaxation, in the large cell, 4 runs: 4 to 11 s each on one H100.", "PBE0 relaxation, in the main cell, 4 runs: 5 to 10 s each on one H100.", "PBE0 band edges, in the primitive cell (12 atoms): 13 s on 32 vCPUs (AMD EPYC)."]}